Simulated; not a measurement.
{"fragment": "HCO", "formula": "CHO", "covered_by": "(MeCp)*, 3 in the cell, or 1.6 a nm²", "abbreviations": {"MeCp": "methylcyclopentadienyl, C6H7"}, "face": "Ir(211)", "about": "Part of a network of reactions for the thermal atomic layer deposition of Ir on itself. The slab was cut from the crystal at rev-vdW-DF2's lattice (a = 3.859 Å), and is 8.5 Å thick, with its lowest 50% of atoms held. It has (111) terraces three atoms wide, between (100) steps. In rev-vdW-DF2's tests of this slab with Cl, CO and an adatom, a finer k-mesh than the energies' moved an energy of adsorption by up to 0.008 eV (0.4%), a wider cell (where the site was the same) by 0.009 eV (0.5%), and more held layers by 0.02 eV (1.2%), where the percentages are of those energies' mean size.", "method": "Plane-wave PAW DFT in our DFT code. rev-vdW-DF2 made the structures and vibrations, from starts that learned potentials proposed, and r²SCAN+rVV10, optB88-vdW and RPBE are single points on those structures. optB88-vdW is close kin to rev-vdW-DF2, so their agreement shows little. RPBE has no dispersion, so it binds large fragments too weakly, to the slab and to each other. A star marks what is adsorbed. Energies are electronic, with no zero-point energy unless they say so. PET-MAD ran with D3 dispersion. The slab is Ir120, with its lowest 60 atoms held, in a cell of 1.82 nm² by 25 Å, with a dipole correction. Its k-mesh is 2×2 shifted for structures and 2×2 shifted for energies, which are extrapolated from a Gaussian smearing of 0.2 eV. Each energy had a search for lower electronic states. rev-vdW-DF2's also tested for a magnet, and the other methods have spin only where it found one. In a bond or a structure the slab's atoms are marked (s) and the layer's (l), and z is from the slab's highest atom under the layer alone. Atoms count as bonded within 1.22 times the sum of their covalent radii plus 0.1 Å, and hollows of different stacking aren't told apart. Wavenumbers are with the slab held still, so by the reduced mass the stretch of a bond to one of its atoms is too low, by up to about half where that atom is much the lighter. The layer is held still too, so the stretch of a heavy atom's bond to one of its light atoms can be several times too low. The layer's copies are spectators, and whatever the equation names is added to them. Every structure has that same count, which stay whole on the slab but are arranged anew, and its energy is taken against the layer alone, as its own search arranged it, which needn't be the lowest way. What is added can squeeze the spectators into the rest of a small cell, which can cost more than on a wide face at this coverage. Only a metal atom that is added, bare or in a complex, may bond to spectators, and not if one of its ligands is their like. Any other bond to one counts as another species, and so as another step. Whether such a layer would form, or last at a process's temperature, isn't tested here.", "the_layer_alone_in_rev-vdW-DF2": {"copies_by_their_bonds": {"C to 1 Ir (×5)": 2, "C to 1 Ir (×4)": 1}}, "known_errors": ["Against 9 binding energies of H, O and small molecules on Ru, Rh and Ir, derived from measurements, the mean absolute error was 0.33 eV (29% of the mean size) in rev-vdW-DF2, 0.49 (43%) in r²SCAN+rVV10, 0.33 (29%) in optB88-vdW and 0.29 (25%) in RPBE. In rev-vdW-DF2, all of them were too strong. RPBE's error is mostly that of NH₃ and two alkanes, which it binds too weakly or not at all. In rev-vdW-DF2, 7 differences between them of over 0.2 eV (0.61 on average) were 25% off, and 100% had the right sign. So rev-vdW-DF2 missed our pass mark (0.2 eV and 25%, with differences under 50% off and 85% right in sign). Trends between faces are barely tested. No measured case had a halogen, a precursor or a large ligand, or was on Mo or a compound.", "That check is of clean faces. Among spectators only two values were checked, water's binding among O on Ru and CO's barrier to burning among O on Rh (with 0.44 of a layer, against the measured 0.5), and the mean absolute error was 0.18 eV (20% of the mean size) in rev-vdW-DF2, 0.33 (37%) in r²SCAN+rVV10, 0.18 (21%) in optB88-vdW and 0.27 (30%) in RPBE. These are too few for a pass.", "A lower arrangement may exist. A fragment that is no step's reactant has seldom had such a start.", "Of 161 random states and tops on covered faces, a search twice as long from another seed found one lower by over 0.1 eV for 29 (18%), by 1.12 eV at most, and only a higher one for 25. It found one for 1 of the 2 that had none.", "In 14 random cases with no spin in the narrower cells, VASP's r²SCAN+rVV10 gave the saddles' heights over their two ends within 0.008 eV of this program's on average (1.0% of their mean size), and 0.04 eV at worst."], "search": "The learned potential PET-MAD relaxed 66 starts, and then 32 changes to the lowest. Some were set aside, as it bonded to a spectator (8 starts); it broke up (6 starts). Another learned potential relaxed the lowest again. DFT relaxed 4 of the proposed structures.", "reaction": "CH4(g) + H2O(g) → HCO* + 2.5 H2(g)", "its_energy_eV": {"covered": {"rev-vdW-DF2": 0.64, "r²SCAN+rVV10": 0.71, "optB88-vdW": 0.59, "RPBE": 1.22, "range": "0.63 eV, 80% of their mean size (0.12 eV without RPBE)", "signs": "agree"}, "clean": {"rev-vdW-DF2": 0.65, "r²SCAN+rVV10": 0.71, "optB88-vdW": 0.6, "RPBE": 1.18}}, "rise_from_the_clean_face_eV": {"rev-vdW-DF2": 0.0, "r²SCAN+rVV10": 0.0, "optB88-vdW": -0.02, "RPBE": 0.04, "range": "0.06 eV, of values near zero (0.02 eV without RPBE)", "signs": "too near zero to tell"}, "in_rev-vdW-DF2": {"bonded": "C to 1 Ir; O to 1 Ir", "bonded_on_the_clean_face": "C to 1 Ir; O to 1 Ir", "bonds_to_the_slab_Å": {"C1–Ir(s)": [1.93], "O3–Ir(s)": [2.12]}, "own_bonds_Å": {"C1–H2": 1.11, "C1–O3": 1.28}, "bader_charge_e": -0.4, "bader_charges_e": {"C1": 0.59, "H2": 0.05, "O3": -1.04}, "work_function_eV": {"the_layer_alone": 4.12, "with_it": 4.1}, "wavenumbers_cm-1": "74 226 256 399 619 756 1219 1296 2871", "to_the_nearest_spectators_Å": ["O3–H(l) 2.59", "C1–H(l) 3.81", "O3–H(l) 4.00"], "structure_Å": "C1 0.00 0.00 1.75; H2 0.32 -0.55 2.66; O3 -0.27 1.24 1.93; Ir(s) -0.09 -0.78 -0.01; Ir(s) -0.63 1.87 -0.06; H(l) 0.22 3.65 2.73; H(l) -3.22 -1.81 2.69; H(l) 2.70 3.92 1.90"}, "notes": ["Some of the clean face's values are from a cell of another width."], "run_times": ["a search for a fragment's layers with the learned potential PET-MAD (224 atoms): 5,634 s on 16 vCPUs (AMD EPYC).", "anneals by molecular dynamics, and relaxations with a learned potential, and not DFT (159 atoms): 67 s on one shared H100.", "relaxations with a learned potential, and not DFT, 2 runs (159 to 162 atoms): 1 to 3 s each on one shared H100.", "rev-vdW-DF2 relaxation of a slab in our DFT code, 8 runs (159 to 162 atoms): 487 to 1,082 s each on 16 vCPUs (AMD EPYC, Intel Xeon).", "rev-vdW-DF2 single point on a slab in our DFT code, with a search for lower electronic states, 4 runs (159 to 162 atoms): 77 to 1,802 s each on 16 vCPUs (AMD EPYC, Intel Xeon).", "a search for a fragment's poses with the learned potential PET-MAD (123 atoms): 268 s on 16 vCPUs (AMD EPYC).", "a search for a fragment's poses among spectators with the learned potential PET-MAD (162 atoms): 525 s on 16 vCPUs (AMD EPYC).", "r²SCAN+rVV10 single point on a slab in our DFT code, with a search for lower electronic states, 2 runs (159 to 162 atoms): 339 to 812 s each on 16 vCPUs (AMD EPYC, Intel Xeon).", "optB88-vdW single point on a slab in our DFT code, with a search for lower electronic states, 2 runs (159 to 162 atoms): 127 to 210 s each on 16 vCPUs (Intel Xeon).", "RPBE single point on a slab in our DFT code, with a search for lower electronic states, 2 runs (159 to 162 atoms): 82 to 96 s each on 16 vCPUs (AMD EPYC, Intel Xeon).", "rev-vdW-DF2 force constants of an adsorbate by finite differences in our DFT code (162 atoms): 1,029 s on 16 vCPUs (Intel Xeon)."]}